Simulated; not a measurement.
{"formula": "Mg4Au2Ge", "space_group": "R-3m", "property": "electric field gradients and quadrupole couplings", "method": {"name": "r²SCAN", "program": "dft", "known_error": "These runs use's own PAW data, which differ from the ground state's."}, "notes": ["The gradients are for atoms at rest. Vzz is the tensor's principal value of largest size. A coupling is the size of eQVzz/h, for the isotope's tabulated quadrupole moment Q (Stone, IAEA, INDC(NDS)-0833, 2021). A site's number counts its element's sites in the structure's order.", "Spin–orbit coupling is left out, which can move the gradients at and beside Au. In our tests it moved some heavy elements' by next to nothing, and Bi's in Bi₂Se₃ by over half."], "caution": "Some of these results are doubtful; see the notes after them.", "values": {"sites": {"Mg1": {"Vzz_1e21_V_per_m2": -0.63, "asymmetry": 0.0, "isotope": "25Mg", "quadrupole_coupling_size_MHz": 3.03, "highest_NQR_line_MHz": 0.909}, "Mg2": {"Vzz_1e21_V_per_m2": 0.89, "asymmetry": 0.0, "isotope": "25Mg", "quadrupole_coupling_size_MHz": 4.26, "highest_NQR_line_MHz": 1.28}, "Au": {"Vzz_1e21_V_per_m2": 1.69, "asymmetry": 0.0, "Vzz_axis": "along c (towards a neighbouring Mg)", "isotope": "197Au", "quadrupole_coupling_size_MHz": 22.3, "highest_NQR_line_MHz": 11.2}, "Ge": {"Vzz_1e21_V_per_m2": 6.8, "asymmetry": 0.0, "isotope": "73Ge", "quadrupole_coupling_size_MHz": 32.2, "highest_NQR_line_MHz": 5.37}}}, "structure": {"cell": {"a": 4.536, "c": 23.283}, "sites": [["Mg", "6c", 0, 0, 0.1281], ["Mg", "6c", 0, 0, 0.3784], ["Au", "6c", 0, 0, 0.2447], ["Ge", "3a", 0, 0, 0]], "relaxed_in": "r²SCAN", "starting_structure": "a calculated one from the Alexandria database"}, "ground_state": {"method": "r²SCAN", "program": "dft", "energy_above_hull_meV_per_atom": 103, "magnetic_order": "none"}, "notes_on_the_results": {"notes": ["At Au, a coarser mesh of k-points changes the gradient by 6%.", "By Löwdin's projections in the DFT code, Au's d orbitals hold 9.83 electrons, and dxy + dx²−y² − (dxz + dyz)/2 − dz² is 0.00, with z along the axis of Vzz. These counts move charge from anions to cations, so they compare only between sites with like neighbours, and to about 0.03 electron. A positive imbalance makes Vzz more positive, but uneven p orbitals, which aren't counted, often outweigh it.", "The gradient at Au is less sure than the known error says. Those of linear gold(I) were 11 to 38% too small, and those of square-planar gold(III) up to 1.9 mm/s off, most of all where the measured one is near zero.", "At Mg1, Mg2 and Ge, a coarser mesh of k-points may change the gradient by up to a quarter, or by 0.04 × 10²¹ V/m² where it is small."]}, "run_times": {"this_property": ["r²SCAN single point with electric field gradients (7 atoms, 2,916 k-points): 72 s on 4 vCPUs (Intel Xeon).", "r²SCAN single point with electric field gradients on a coarser k-mesh as a check (7 atoms, 1,372 k-points): 70 s on 4 vCPUs (Intel Xeon).", "r²SCAN single point (7 atoms, 784 k-points): 16 s on 4 vCPUs (AMD EPYC).", "Together these used 11 vCPU-minutes."]}}